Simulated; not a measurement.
{"formula": "CoPS", "space_group": "Pmn2_1", "property": "spin–orbit splittings at the band edges", "method": {"name": "r²SCAN with spin–orbit coupling", "program": "dft", "known_error": "In our tests on 11 semiconductors with no atom heavier than tellurium, r²SCAN's split-off energies were typically 5% under the measured ones (in Carrier and Wei, arXiv:cond-mat/0403409), while its gaps are usually too narrow, and its spin splittings have had only one test against measurement (Sakano et al., arXiv:1205.3005)."}, "notes": ["The bands, and so the gap, were made self-consistent with spin–orbit coupling, with no atom moved.", "Coordinates of k are in the reciprocal axes of the conventional cell."], "caution": "The crystal's structure or ground state is in some doubt; see the notes after the results.", "values": {"r²SCAN_gap_without_the_coupling_eV": 0.38, "r²SCAN_gap_with_the_coupling_eV": 0.36, "valence_top_at": "near k = (0, 0.4, 0)", "conduction_bottom_at": "zone-boundary point k = (0.5, 0, 0.5)", "valence_spin_splitting_meV": 13, "conduction_spin_splitting_meV": 0, "conduction_spin_splitting_coefficient_α_eV_Å": "under 0.05"}, "measured": ["Measured on CoPS (pyrite-type derivative, tetragonal): band gap 0.4 eV (298 K)."], "structure": {"cell": {"a": 3.373, "b": 4.44, "c": 5.39}, "sites": [["Co", "2a", 0, 0.2449, 0], ["P", "2a", 0, 0.0481, 0.3783], ["S", "2a", 0, 0.4422, 0.6183]], "relaxed_in": "r²SCAN", "starting_structure": "a calculated one from the Alexandria database"}, "ground_state": {"method": "r²SCAN", "program": "dft", "energy_above_hull_meV_per_atom": 0, "magnetic_order": "none"}, "notes_on_the_results": {"notes": ["Without the coupling, neither edge is a threefold level that lies clear of the other bands, so no split-off energy is given.", "Spins at the valence edge: the band's two branches lie 13 meV apart. The edge lies 0.147 Å⁻¹ from the zone-boundary point k = (0, 0.5, 0), where time reversal makes them meet, and 121 meV higher than the band there. That is more than the splitting, so the edge has been moved by something else, and no linear coefficient describes it. Close to that point the band's branches part by 2αk, with α of 0.10 eV Å along [0 1 0], 0.08 along [1 0 0], and next to nothing at right angles to both, which doesn't count as the edge's.", "Spins at the conduction edge: the band's two branches lie within 1 meV of each other. Near the zone-boundary point k = (0.5, 0, 0.5) they have no splitting that is linear in k, or one with a coefficient under 0.05 eV Å. The fit gives about 0.008, which is too small to be resolved here.", "The remaining notes are on the crystal's structure and ground state.", "In r²SCAN, a gap as narrow as this crystal's is often half the real one, or less."]}, "run_times": {"this_property": ["r²SCAN+SOC single point with band energies (6 atoms, 200 k-points, with a search for the band edges over many further k-points): 8 s on 16 vCPUs (AMD EPYC)."]}}